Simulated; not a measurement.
{"formula": "Ca2IrGa2", "space_group": "C2/m", "property": "relaxed structure and formation energy", "method": {"name": "r²SCAN", "program": "dft", "known_error": "On alloys and other crystals with few anions or none in our tests, it missed measured formation enthalpies by 0.05 eV per atom and volumes by 1.5% on average. Its competing phases and elements may have used any of our builds. Put on one zero, their energies agreed within 0.13 meV per atom in nine of ten, but about one magnetic run in fifty ended in another state."}, "notes": ["A learned potential took the relaxation's first steps, and DFT finished it. No distortion of lower symmetry was looked for, except any that an order of spins or orbitals brings, so the crystal may be unstable against one.", "The values with spin–orbit coupling rest on a further run, with no atom moved. All the others leave it out.", "The hull is built from a list of measured and predicted phases of these elements, in the same method. Most of those were relaxed by a learned potential and then loosely by DFT, which in a few left the potential's cell as it was.", "In our tests the cohesive energies of 22 transition metals missed by 0.4 eV per atom on average, and a compound carries its elements' errors in proportion.", "The states at the Fermi level are averaged over about 0.1 eV.", "A label such as Ca1 counts that element's sites, in the structure's order.", "The formation energy is relative to fcc Ca, fcc Ir and α-Ga.", "Our list of phases has no other structure of this formula, so none was compared."], "structure": {"cell": {"a": 10.636, "b": 4.436, "c": 10.676, "beta": 118.07}, "sites": [["Ca", "4i", -0.0003, 0, 0.166], ["Ca", "4i", 0.1953, 0, 0.6181], ["Ir", "4i", 0.2811, 0, 0.1421], ["Ga", "4i", 0.341, 0, 0.9396], ["Ga", "4i", 0.5037, 0, 0.6227]], "relaxed_in": "r²SCAN", "before_relaxation": {"source": "a calculated one from the Alexandria database", "space_group": "C2/m", "cell": {"a": 10.854, "b": 4.303, "c": 10.886, "beta": 115.91}, "sites": [["Ca", "4i", 0.0011, 0, 0.1646], ["Ca", "4i", 0.1972, 0, 0.6211], ["Ir", "4i", 0.2887, 0, 0.1626], ["Ga", "4i", 0.3305, 0, 0.9438], ["Ga", "4i", 0.4935, 0, 0.6177]]}}, "values": {"formation_energy_eV_per_atom": -0.624, "energy_above_hull_meV_per_atom": 41, "cohesive_energy_eV_per_atom": 4.02, "band_gap_eV": 0.0, "states_at_fermi_level_per_eV_per_atom": 0.43, "unenhanced_sommerfeld_coefficient_mJ_per_K2_per_mol_of_atoms": 1.02, "density_g_per_cm3": 6.15, "volume_Å3_per_atom": 22.22, "magnetic_order": "none", "formation_energy_with_spin_orbit_eV_per_atom": -0.616, "band_gap_with_spin_orbit_eV": 0.0, "states_at_fermi_level_with_spin_orbit_per_eV_per_atom": 0.45, "dimensions_of_bonding": 3, "is_polar": false, "nearest_neighbours_Å": {"Ir–Ga": 2.48, "Ca–Ga": 3.03, "Ca–Ir": 3.12}, "neighbours": {"Ca1": "4 Ir (1 at 3.12, 2 at 3.14 and 1 at 3.24 Å), 7 Ga at 3.13 to 3.30 Å and 4 Ca (1 at 3.55, 2 at 3.70 and 1 at 3.76 Å)", "Ca2": "6 Ga (3 at 3.03, 1 at 3.26 and 2 at 3.30 Å), 2 Ir at 3.31 Å and 6 Ca at 3.70 to 3.92 Å", "Ir": "4 Ga (1 at 2.48, 2 at 2.51 and 1 at 2.53 Å) and 6 Ca at 3.12 to 3.31 Å", "Ga1": "3 Ir (2 at 2.51 and 1 at 2.53 Å), 1 Ga at 3.00 Å and 6 Ca at 3.03 to 3.30 Å", "Ga2": "1 Ir at 2.48 Å, 1 Ga at 2.58 Å (Ir–Ga–Ga 127°) and 7 Ca at 3.03 to 3.30 Å"}, "shortest_distances_of_other_pairs_Å": {"Ir–Ir": 3.56}, "lowest_mixture_of_other_formulas": [{"formula": "Ca3Ir2Ga3", "space_group": "Pnma", "share_of_atoms": 0.753, "formation_energy_eV_per_atom": -0.697, "structure_is_from": "the Materials Project"}, {"formula": "Ca8Ga7", "space_group": "P2_13", "share_of_atoms": 0.176, "formation_energy_eV_per_atom": -0.519, "structure_is_by_analogy": true}, {"formula": "Ca2IrGa3", "space_group": "P6_3/mmc", "share_of_atoms": 0.071, "formation_energy_eV_per_atom": -0.687, "structure_is_from": "Alexandria"}], "energy_above_that_mixture_meV_per_atom": 41}, "notes_on_the_results": {"notes": ["No lower state came from starting with parallel or opposed spins."]}, "run_times": {"relaxation_and_ground_state": ["The learned potential PET-MAD, first guess at the structure, which DFT may not use (10 atoms): 13 s on 4 vCPUs (AMD EPYC).", "r²SCAN single point, 4 runs (10 atoms): from 10 s to 18 s (both of those: 192 k-points, light settings) on 4 vCPUs (AMD EPYC), summing to 63 s.", "r²SCAN single point, 8 runs: from 13 s (10 atoms, 192 k-points, spin-polarised, light settings) to 28 s (20 atoms, 96 k-points, spin-polarised, light settings) on 16 vCPUs (AMD EPYC), summing to 2.5 min.", "r²SCAN relaxation (10 atoms, 200 k-points, 11 steps): 27 s on 16 vCPUs (AMD EPYC).", "r²SCAN single point with band energies (10 atoms, 240 k-points, bands at 278 k-points): 22 s on 16 vCPUs (AMD EPYC).", "r²SCAN single point with density of states (10 atoms, 100 k-points, 800-point k-mesh for the density of states): 17 s on 16 vCPUs (AMD EPYC).", "r²SCAN+SOC single point with density of states (10 atoms, 100 k-points, 800-point k-mesh for the density of states): 46 s on 16 vCPUs (AMD EPYC).", "Together these used 74 vCPU-minutes."]}}